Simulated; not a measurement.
{"formula": "SrReF6", "space_group": "Fm-3m", "property": "magnetic ordering temperature, exchange couplings and magnons", "method": {"name": "r²SCAN fit to collinear orders' energies, with a classical Monte Carlo", "program": "The DFT code and UppASD 6.0.2", "known_error": "On insulators in our tests, it came within a quarter of the measured ordering temperature for 8 of 17, and was mostly too high."}, "notes": ["These values belong to the calculated collinear order, which may well not be the real one, and another order would have others.", "The couplings are from the energies of collinear orders, with the relaxed crystal held. 10 runs were made, in cells of up to 32 atoms. The k-meshes have 16 to 36 points.", "The model leaves out anisotropy, which can hold a collinear order against a small gain.", "The Curie–Weiss temperature is much rougher than an ordering temperature, and can have the wrong sign where couplings compete.", "A coupling's neighbours are the number of such pairs that an atom of its first site has, on average.", "With the same couplings, quantum spins S would have mean-field and Curie–Weiss temperatures (S + 1)/S times as large as these classical ones.", "The values leave out spin–orbit coupling.", "The remaining notes are on the crystal's structure and ground state.", "With spin–orbit coupling a gap in r²SCAN is usually too narrow, so it needn't be nearer the real one than the gap without.", "The magnetic orders were compared without spin–orbit coupling, which is strong on Re, and can change which is lowest.", "r²SCAN can choose the wrong magnetic order, or give one to a crystal that really has none."], "caution": "Some of these results are doubtful; see the notes after them.", "structure": {"cell": {"a": 8.728}, "sites": [["Sr", "4a", 0, 0, 0], ["Re", "4b", 0.5, 0.5, 0.5], ["F", "24e", 0.2757, 0, 0]], "relaxed_in": "r²SCAN", "starting_structure": "a calculated one, made by putting other elements into a structure from the Materials Project or the Crystallography Open Database and relaxing it with the learned potential PET-OMat"}, "values": {"neel_temperature_K": null, "mean_field_temperature_K": null, "curie_weiss_temperature_K": -8.3, "model_keeps_the_order": false, "magnon_bandwidth_meV": null, "mean_spins_with_what_they_induce_μB": {"Re": 3.0}, "chief_couplings": [{"pair": "Re–Re", "distance_Å": 6.17, "neighbours": 12, "spins": "67% opposed", "J_meV": -0.17}, {"pair": "Re–Re", "distance_Å": 8.73, "neighbours": 6, "spins": "parallel", "J_meV": -0.02}]}, "ground_state": {"method": "r²SCAN", "program": "dft", "energy_above_hull_meV_per_atom": 0, "magnetic_order": "antiferromagnetic"}, "notes_on_the_results": {"notes": ["They are fitted to E = −Σ J e·e over pairs of unit vectors, so a positive J favours parallel spins. There are 2 couplings, out to 8.7 Å, which take in those of longer bonds. The fit misses the energies by 0.00 meV per spin, where those energies span 1.4 meV per spin.", "All of one atom's couplings add up to: Re +0.59 meV. In such a sum each counts as positive where it favours this order. In the model, parallel spins lie 1.4 meV per spin above this order, with the structure held.", "Cooled in UppASD, the model ends in another collinear order, 0.03 meV per spin below this order. That gain is 9.5% of the cooled state's energy. In that state the Re–Re pairs at 6.17 Å that are opposed in this order have a mean cosine of −0.50, and the Re–Re pairs at 6.17 Å that are parallel in this order have a mean cosine of 0.00.", "In a classical Monte Carlo (UppASD) the cooled state orders at 0.93 K, against 2.5 K in mean field. Since that state isn't the collinear order that was calculated, neither of its temperatures is given as a value.", "The remaining notes are on the crystal's structure and ground state.", "Without a U, the gap in r²SCAN of a compound with moments on an open d shell can be several times too narrow."]}, "run_times": {"this_property": ["r²SCAN single point, 6 runs (spin-polarised): from 14 s (16 atoms, 36 k-points) to 27 s (32 atoms, 16 k-points) on 4 vCPUs (Intel Xeon), summing to 1.9 min.", "r²SCAN single point, 4 runs (32 atoms, spin-polarised): from 14 s (18 k-points) to 23 s (16 k-points) on 16 vCPUs (Intel Xeon), summing to 71 s.", "UppASD, classical Heisenberg Monte Carlo temperature scan with the model's ground state (2 spins and 18 couplings per cell, supercells of some thousands of spins): 19 s on 16 vCPUs (Intel Xeon).", "Together these used 32 vCPU-minutes."]}}